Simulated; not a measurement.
{"formula": "LuSnSbO6", "space_group": "P312", "property": "relaxed structure and formation energy", "method": {"name": "r²SCAN", "program": "dft", "known_error": "On oxides and halides in our tests, it missed measured formation enthalpies by 0.07 eV per atom and volumes by 1% on average. Its competing phases and elements may have used any of our builds. Put on one zero, their energies agreed within 0.13 meV per atom in nine of ten, but about one magnetic run in fifty ended in another state."}, "notes": ["A learned potential took the relaxation's first steps, and DFT finished it. No distortion of lower symmetry was looked for, except any that an order of spins or orbitals brings, so the crystal may be unstable against one.", "The values with spin–orbit coupling rest on a further run, with no atom moved. All the others leave it out.", "The hull is built from a list of measured and predicted phases of these elements, in the same method. Most of those were relaxed by a learned potential and then loosely by DFT, which in a few left the potential's cell as it was.", "Our list of phases has no other structure of this formula, so none was compared.", "The gap in r²SCAN is typically 20 to 30% too narrow, by our tests."], "structure": {"cell": {"a": 5.273, "c": 4.751}, "sites": [["Lu", "1a", 0, 0, 0], ["Sn", "1d", "1/3", "2/3", 0.5], ["Sb", "1f", "2/3", "1/3", 0.5], ["O", "6l", 0.3575, 0.0105, 0.2706]], "relaxed_in": "r²SCAN", "before_relaxation": {"source": "a calculated one, made by putting other elements into a structure from the Materials Project or the Crystallography Open Database and relaxing it with the learned potential PET-OMat", "space_group": "P312", "cell": {"a": 5.32, "c": 4.783}, "sites": [["Lu", "1a", 0, 0, 0], ["Sn", "1d", "1/3", "2/3", 0.5], ["Sb", "1f", "2/3", "1/3", 0.5], ["O", "6l", 0.3551, 0.0107, 0.2685]]}}, "values": {"formation_energy_eV_per_atom": -2.326, "energy_above_hull_meV_per_atom": 31, "cohesive_energy_eV_per_atom": 5.35, "band_gap_eV": 3.6, "gap_is_direct": false, "least_direct_gap_eV": 3.67, "density_g_per_cm3": 7.42, "volume_Å3_per_atom": 12.71, "magnetic_order": "none", "formation_energy_with_spin_orbit_eV_per_atom": -2.317, "band_gap_with_spin_orbit_eV": 3.57, "least_direct_gap_with_spin_orbit_eV": 3.64, "dimensions_of_bonding": 3, "is_polar": false, "nearest_neighbours_Å": {"Sb–O": 1.99, "Sn–O": 2.06, "Lu–O": 2.26}, "neighbours": {"Lu": "6 O at 2.26 Å [LuO₆ octahedron]", "Sn": "6 O at 2.06 Å [SnO₆ octahedron, angles 81 to 95°]", "Sb": "6 O at 1.99 Å [SbO₆ octahedron, angles 85 to 93°]", "O": "1 Sb at 1.99 Å, 1 Sn at 2.06 Å and 1 Lu at 2.26 Å"}, "shortest_distances_of_other_pairs_Å": {"Sn–Sb": 3.04, "Lu–Sn": 3.86, "Lu–Sb": 3.86}, "lowest_mixture_of_other_formulas": [{"formula": "LuSbO4", "space_group": "P2_1/c", "share_of_atoms": 0.667, "formation_energy_eV_per_atom": -2.601, "structure_is_from": "the Materials Project"}, {"formula": "SnO2", "space_group": "P4_2/mnm", "share_of_atoms": 0.333, "formation_energy_eV_per_atom": -1.869, "structure_is_from": "the Materials Project"}], "energy_above_that_mixture_meV_per_atom": 31}, "notes_on_the_results": {"notes": ["Through its 6 O, Lu shares corners with 6 Sn and 6 Sb. Through its 6 O, Sn shares edges with 3 Sb, and corners with 6 Lu. Through its 6 O, Sb shares edges with 3 Sn, and corners with 6 Lu.", "The formation energy is relative to hcp Lu (ferromagnetic in r²SCAN, unlike the real metal; the moments lower that metal by about 25 meV per Lu atom), grey Sn, rhombohedral Sb and O₂ molecules.", "No moments survive from a start with parallel spins.", "The band gap is indirect, from a point near k = (0, 0, 0.46) to Γ. The least direct gap lies at Γ. Here k is in the reciprocal axes of the conventional cell."]}, "run_times": {"relaxation_and_ground_state": ["r²SCAN single point, 3 runs (9 atoms): from 7 s (96 k-points, spin-polarised) to 19 s (392 k-points) on 4 vCPUs, summing to 35 s.", "r²SCAN relaxation (9 atoms, 96 k-points, 6 steps): 17 s on 4 vCPUs (Intel Xeon Platinum 8259CL).", "r²SCAN single point with band energies (9 atoms, 96 k-points, bands at 81 k-points): 3 s on one H100 GPU.", "r²SCAN single point with band energies, 2 runs (9 atoms, 96 k-points): 7 s (bands at 6 k-points) and 20 s (bands at 33 k-points) on 4 vCPUs (Intel Xeon).", "r²SCAN+SOC single point with band energies (9 atoms, 4×4×4 k-mesh, bands at 11 k-points): 12 s on 4 vCPUs (AMD EPYC 9R45).", "Together these used 6.1 vCPU-minutes and 3 s of an H100."]}}